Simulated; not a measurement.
{"material": "AlN with Lu on 33.3% of the cation sites, as a (0001) film at -3% biaxial strain", "wanted": "its permittivity, stiffness and piezoelectric constants", "series": ["AlN with 16 X on cation sites, in a cell of 48 formula units, as a film at -3% strain: the element X changes", "AlN with n Lu on cation sites, in a cell of 48 formula units, as a film at -3% strain: the number n changes", "AlN with 16 Lu on cation sites, in a cell of 48 formula units, as a film: the strain changes"], "method": "Plane-wave PAW DFT in our DFT code, at 0 K, in a neutral periodic cell of 48 formula units, Al32Lu16N48, with a smooth cutoff centred at 570 eV (510 in HSE06). Structures were searched with the learned potential PET-MAD, and relaxed on the forces of r²SCAN+rVV10. The cations are in one fixed quasi-random arrangement. The film is a bulk cell with no surfaces, whose plane is held at this strain from the same composition's stress-free wurtzite phase (positive is tensile). Its height is free. Values in r²SCAN, PBEsol and LDA are each relaxed again in that functional, on its own lattice. Gaps are between the last filled and the first empty level on four k-points that include Γ, after a search for lower electronic states, and HSE06's are on the r²SCAN+rVV10 structures. Optical permittivities and Born charges are by perturbation theory, on k-points that our DFT code refines. The ions' harmonic response, the stiffness and the Berry phases are by finite differences on the k-point (¼, ¼, ¼).", "definitions": "Permittivities are relative and at fixed strain, stiffnesses are at fixed field, and piezoelectric constants are the proper ones. All are those of one domain, with no part from moving walls, hopping defects or a change of phase. Axis 3 is c, from a cation to the anion that it bonds along c, and the tensors are averaged about it. d33f = e33/C33 and e31f = e31 − e33·C13/C33 are a clamped film's, kt² = e33²/(e33² + ε₀·ε33·C33), and the sound speed is the longitudinal one at open circuit. Stiffnesses are the slopes of the stress in the strained state, and C13 is that of σ3. The effective polar frequency is that at which one vibration with all the Born charges' strength would give the ions' part of the permittivity. The shifts are means along axis 3, for a field or a strain along it, and linearity is tested only there. Coordinations are Hoppe's effective ones.", "known_errors": ["Mean errors of r²SCAN+rVV10 against measurements at room temperature, with marks that were set beforehand: undoped wurtzites' stiffness, 5% on 15 values (mark 10%); undoped wurtzites' piezoelectric constants, 17% on 6 values (mark 20%); undoped wurtzites' static permittivity, 8% on 5 values (mark 15%); AlScN's stiffness, 5% on 14 values (mark 10%) and 8% on 6 changes with doping (mark 50%); AlScN's piezoelectric constants e, 10% on 11 values (mark 20%) and 22% on 2 changes with doping (mark 50%); AlScN's piezoelectric constants d, 13% on 7 values (mark 30%); d33 in wurtzite alloys other than AlScN, 57% on 4 values (mark 30%), which misses; their gain in d33, 37% on 6 changes with doping (mark 50%); AlN alloys' coupling, 36% on 7 values (mark 30%) and 65% on 2 changes with doping (mark 50%), which misses; AlN alloys' sound speed, 6% on 5 values (mark 7%) and 20% on 3 changes with doping (mark 50%); AlN alloys' static permittivity, 19% on 8 values (mark 20%); wurtzites' optical permittivity, 12% on 11 values (mark 10%) and 37% on 5 changes with doping (mark 50%), which misses.", "For AlN and its alloys alone, the sizes were off by these amounts: static permittivity −35 to +15% (9 values); constants e −13 to +24% (14 values); constants d −22 to +28% (9 values); coupling −4 to +94% (7 values); stiffness −16 to +14% (19 values); optical permittivity −6 to −3% (3 values).", "Most alloys' measured values are films' or resonators', and laboratories differ by up to about half, so that error may not all be the method's. Strained films, GaN's piezoelectric constants and hosts other than AlN, GaN and ZnO weren't checked against measurements.", "Against denser k-meshes, in three alloys, the semilocal permittivities, stiffnesses and e33 moved by 0.2% at most, and the shears' e by under 2%.", "In 8 polar cells VASP, along our DFT code's patterns of shifts, differed on average by 12.6% in the ions' part of ε33, 1.2% in e33 and 0.3% in C33.", "In 12 nitride alloys, the standard deviation between two or three quasi-random arrangements was 0 to 8% in e33, 1 to 12% in d33f and 0 to 5% in ε33."], "phases": {"wurtzite": {"static_permittivity_33": {"r²SCAN+rVV10": 10.79, "r²SCAN": 10.83, "PBEsol": 11.43, "LDA": 11.19}, "static_permittivity_11": {"r²SCAN+rVV10": 9.13, "r²SCAN": 9.13, "PBEsol": 9.68, "LDA": 9.53}, "optical_permittivity_33": {"r²SCAN+rVV10": 5.17, "r²SCAN": 5.14, "PBEsol": 5.66, "LDA": 5.61}, "optical_permittivity_11": {"r²SCAN+rVV10": 5.05, "r²SCAN": 5.02, "PBEsol": 5.52, "LDA": 5.49}, "e33_C_per_m2": {"r²SCAN+rVV10": 1.31, "r²SCAN": 1.25, "PBEsol": 1.36, "LDA": 1.42}, "e31_C_per_m2": {"r²SCAN+rVV10": -0.75, "r²SCAN": -0.73, "PBEsol": -0.74, "LDA": -0.75}, "e15_C_per_m2": {"r²SCAN+rVV10": -0.58, "r²SCAN": -0.56, "PBEsol": -0.57, "LDA": -0.59}, "d33f_pm_per_V": {"r²SCAN+rVV10": 4.47, "r²SCAN": 4.28, "PBEsol": 4.96, "LDA": 4.96}, "e31f_C_per_m2": {"r²SCAN+rVV10": -1.35, "r²SCAN": -1.29, "PBEsol": -1.39, "LDA": -1.45}, "thickness_coupling_kt2_percent": {"r²SCAN+rVV10": 5.8, "r²SCAN": 5.3, "PBEsol": 6.2, "LDA": 6.6}, "C33_GPa": {"r²SCAN+rVV10": 294, "r²SCAN": 293, "PBEsol": 274, "LDA": 286}, "C11_GPa": {"r²SCAN+rVV10": 304, "r²SCAN": 304, "PBEsol": 287, "LDA": 300}, "C12_GPa": {"r²SCAN+rVV10": 155, "r²SCAN": 153, "PBEsol": 151, "LDA": 159}, "C13_GPa": {"r²SCAN+rVV10": 135, "r²SCAN": 132, "PBEsol": 131, "LDA": 140}, "C44_GPa": {"r²SCAN+rVV10": 64, "r²SCAN": 66, "PBEsol": 60, "LDA": 62}, "sound_speed_along_c_km_per_s": {"r²SCAN+rVV10": 6.99, "r²SCAN": 6.98, "PBEsol": 6.78, "LDA": 6.86}, "gap_eV": {"r²SCAN+rVV10": 3.69, "r²SCAN": 3.71, "PBEsol": 3.15, "LDA": 3.27, "HSE06": 4.44}, "lattice_constants_A": {"r²SCAN+rVV10": [3.212, 5.272], "r²SCAN": [3.216, 5.282], "PBEsol": [3.218, 5.27], "LDA": [3.192, 5.225]}, "what_explains_them_in_r²SCAN+rVV10": {"c_over_a": 1.641, "mean_u": 0.3787, "least_and_most_buckling_of_a_column_A": [0.4, 0.8], "volume_per_cation_site_A3": 23.55, "density_g_per_cm3": 6.368, "by_element": {"Al": {"coordination": 4.0, "bond_A": 1.896, "bader_charge_e": 2.49, "born_charge_11_33_e": [2.61, 2.72], "shift_against_N_pm_per_MV_per_cm": 0.23, "shift_against_N_pm_per_percent_of_strain": 0.54}, "Lu": {"coordination": 4.0, "bond_A": 2.142, "bader_charge_e": 1.9, "born_charge_11_33_e": [2.91, 3.03], "shift_against_N_pm_per_MV_per_cm": 0.31, "shift_against_N_pm_per_percent_of_strain": 1.94}, "N": {"coordination": 3.6, "bond_A": 1.939, "bader_charge_e": -2.29, "born_charge_11_33_e": [-2.71, -2.82]}}, "mean_stress_in_the_plane_GPa": -9.2, "effective_polar_frequency_11_33_per_cm": [604, 536], "ions'_part_of_the_permittivity_33": {"linear": 5.62, "between fields of ±1 MV/cm": 5.62}, "with_the_ions_clamped": {"e33_C_per_m2": -0.67, "C33_GPa": 407}, "ions'_part_of_e33_C_per_m2": {"linear": 1.98, "between strains of ±0.5%": 1.98}}}}, "changes": {"from": "AlN with Lu on 33.3% of the cation sites, as a (0001) film at 0% biaxial strain", "the wurtzite phase's static permittivity along c": {"r²SCAN+rVV10": -1.34, "r²SCAN": -1.32, "PBEsol": -1.46, "LDA": -1.43, "methods_agree_on_the_sign": "yes"}, "the wurtzite phase's e33, in C/m²": {"r²SCAN+rVV10": -0.85, "r²SCAN": -0.84, "PBEsol": -0.89, "LDA": -0.93, "methods_agree_on_the_sign": "yes"}, "the wurtzite phase's d33 with its plane clamped, in pm/V": {"r²SCAN+rVV10": -4.99, "r²SCAN": -4.84, "PBEsol": -5.85, "LDA": -5.85, "methods_agree_on_the_sign": "yes"}, "the wurtzite phase's thickness coupling kt², in %": {"r²SCAN+rVV10": -10.2, "r²SCAN": -9.8, "PBEsol": -11.4, "LDA": -11.9, "methods_agree_on_the_sign": "yes"}, "the wurtzite phase's C33, in GPa": {"r²SCAN+rVV10": 66, "r²SCAN": 64, "PBEsol": 65, "LDA": 69, "methods_agree_on_the_sign": "yes"}}, "r²SCAN+rVV10_structure_of_the_wurtzite_phase": {"cell_A": [[9.636, 0.0, 0.0], [0.0, 11.127, 0.0], [0.0, 0.0, 10.543]], "fractional_positions": {"Al": "0.9985 0.0125 0.9945; 0.1665 0.2431 0.9985; 0.9970 0.1585 0.2447; 0.9930 0.0104 0.5019; 0.1512 0.2550 0.5017; 0.9936 0.1697 0.7484; 0.1608 0.4128 0.7498; 0.9918 0.6731 0.2646; 0.1565 0.9281 0.2609; 0.9894 0.4969 0.5138; 0.9916 0.6682 0.7432; 0.1569 0.9202 0.7486; 0.3324 0.1700 0.2615; 0.5081 0.4080 0.2553; 0.5144 0.2505 0.4901; 0.3342 0.4926 0.0081; 0.5010 0.7462 0.9938; 0.5141 0.9228 0.2603; 0.5167 0.7509 0.5055; 0.5082 0.9109 0.7391; 0.8308 0.2456 0.9889; 0.6742 0.1599 0.2610; 0.6790 0.9973 0.5001; 0.8340 0.2484 0.5055; 0.6748 0.1614 0.7378; 0.8313 0.4129 0.7442; 0.6563 0.4992 0.9933; 0.8409 0.9216 0.2594; 0.6795 0.5017 0.5074; 0.8314 0.7520 0.5076; 0.6731 0.6690 0.7418; 0.8398 0.9217 0.7415", "Lu": "0.1573 0.4078 0.2475; 0.9925 0.4909 0.9840; 0.1448 0.7574 0.0118; 0.1609 0.7551 0.4938; 0.3354 0.9914 0.0139; 0.5075 0.2533 0.0133; 0.3421 0.0046 0.4837; 0.3296 0.1622 0.7415; 0.5094 0.4132 0.7468; 0.3416 0.6724 0.2344; 0.3380 0.4935 0.4929; 0.3344 0.6731 0.7632; 0.6690 0.9983 0.9978; 0.8277 0.4107 0.2545; 0.8214 0.7538 0.9931; 0.6672 0.6711 0.2552", "N": "0.9987 0.0005 0.1827; 0.1649 0.2250 0.1803; 0.9930 0.1701 0.4323; 0.1407 0.4149 0.4489; 0.9994 0.0089 0.6839; 0.1437 0.2563 0.6818; 0.9995 0.1744 0.9334; 0.1839 0.4030 0.9372; 0.9928 0.5225 0.1852; 0.1492 0.7641 0.2224; 0.9773 0.6545 0.4446; 0.1451 0.9367 0.4347; 0.9971 0.4995 0.7003; 0.1474 0.7584 0.7005; 0.9891 0.6646 0.9172; 0.1513 0.9321 0.9286; 0.3383 0.0012 0.2312; 0.5065 0.2409 0.2194; 0.3288 0.1981 0.4426; 0.5324 0.4118 0.4354; 0.3326 0.9759 0.6899; 0.5185 0.2357 0.6686; 0.3281 0.1677 0.9451; 0.4933 0.4283 0.9457; 0.3479 0.4806 0.1922; 0.5117 0.7808 0.1670; 0.3578 0.6782 0.4400; 0.5310 0.9062 0.4366; 0.3178 0.4940 0.6938; 0.5193 0.7527 0.6813; 0.3329 0.6601 0.9775; 0.5010 0.8967 0.9161; 0.6755 0.0018 0.2077; 0.8327 0.2312 0.1747; 0.6766 0.1615 0.4418; 0.8339 0.4115 0.4611; 0.6725 0.9977 0.6840; 0.8339 0.2485 0.6864; 0.6764 0.1703 0.9165; 0.8045 0.4043 0.9273; 0.6513 0.4937 0.1733; 0.8474 0.7643 0.1986; 0.6745 0.6642 0.4583; 0.8408 0.9164 0.4445; 0.6870 0.5103 0.6839; 0.8341 0.7565 0.6905; 0.6460 0.6551 0.9237; 0.8515 0.9299 0.9201"}}, "run_times": ["one phase's search with PET-MAD, and its r²SCAN+rVV10 relaxations in our DFT code (96 atoms): 219 s on 4 vCPUs (AMD EPYC).", "one phase's search with PET-MAD, and its r²SCAN+rVV10 relaxations in our DFT code (96 atoms): 222 s on 8 vCPUs (Intel Xeon).", "one phase's r²SCAN+rVV10 relaxations in our DFT code as a clamped film, with starts and steps from PET-MAD (96 atoms): 713 s on 8 vCPUs (Intel Xeon).", "r²SCAN+rVV10 relaxations and responses to fields and strains, for 1 phase, in our DFT code (96 atoms): 1,760 s on 16 vCPUs (Intel Xeon).", "the phases relaxed again in r²SCAN, in our DFT code, with steps from PET-MAD (96 atoms): 147 s on 8 vCPUs (Intel Xeon).", "r²SCAN relaxations and responses to fields and strains, for 1 phase, in our DFT code (96 atoms): 529 s on 16 vCPUs (AMD EPYC).", "the phases relaxed again in PBEsol, in our DFT code, with steps from PET-MAD (96 atoms): 132 s on 8 vCPUs (Intel Xeon).", "PBEsol relaxations and responses to fields and strains, for 1 phase, in our DFT code (96 atoms): 953 s on 16 vCPUs (Intel Xeon).", "the phases relaxed again in LDA, in our DFT code, with steps from PET-MAD (96 atoms): 101 s on 8 vCPUs (Intel Xeon).", "LDA relaxations and responses to fields and strains, for 1 phase, in our DFT code (96 atoms): 361 s on 16 vCPUs (AMD EPYC).", "HSE06 single points in our DFT code, with a search for lower electronic states (96 atoms): 12 s on one H100."]}